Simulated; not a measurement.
{"material": "amorphous Al₀.₈Er₀.₂O₁.₅ on Si", "family": "amorphous insulators on silicon, germanium and other cubic channels", "design": {"channel": "Si", "host": "Al", "guest": "Er", "share": 0.2, "nitrogen": 0}, "what": "one cell of amorphous Al₀.₈Er₀.₂O₁.₅", "formula": "Al37Er9O69", "method": "Quenched from the melt with the learned potential PET-MAD, which also gave the vibrations, and relaxed with its cell in r²SCAN (our DFT code). The gap with vibrations is from one snapshot, so its difference from the gap at rest is noisy. A gap is at Γ. It passes over one filled level for every 20 anions, and up to as many empty ones that are spread over fewer than ten atoms. Our DFT code is version 0.2.0, and VASP is version 6.6.1, in our patched build r10. PET-MAD gives forces in two ways, as the gradient of its energy and by a quicker direct prediction, which needn't agree with it. This cell was quenched with the gradient, and the glasses in the method's own check against measurements with the direct forces. The optical permittivity is from r²SCAN in VASP.", "check_against_measurements": {"summary": "This method failed its check, against internal photoemission from one group on 12 channels and photoemission from seven groups on silicon. Between channels, a change in the insulator's conduction edge over the channel's valence edge was 0.68 eV off (root mean square), where 0.5 was allowed and predicting no change gives 0.70. A change of insulator was 0.69 eV off for electrons, against 0.64, and 0.87 for holes, against 0.92. Without silica, both were about twice as far off as predicting no change. Against internal photoemission, the conduction edges of insulators other than silica lay 0.5 eV too low on silicon, on average, and 0.5 eV too high on germanium. Barriers for holes were 0.7 eV too high on average, and Al₂O₃'s and HfO₂'s on silicon 0.9 to 2.3 eV too high. Nine of the alloy channels weren't compared, SiGe among them. The channel's gap, which the barrier for electrons subtracts, is unchecked, as are the density, the permittivity and the bonds.", "properties": {}}, "known_limit": "Where our DFT code holds a lanthanide's 4f shell in the core, it uses pslibrary's PAW files with an added f projector. That projector was set by agreement with VASP, so a repeat in VASP isn't wholly independent.", "caveats": ["The learned potential treated Er as Y. DFT has Er with its 4f shell in the core, so the edges leave out any 4f levels.", "By our own rule, a cell is partly crystallised if its cations' strongest Bragg peak is over half a perfect crystal's. Glassy ones have 0.15 to 0.4 of it, and some lie between.", "The hybrid's gaps of these glasses can miss those of real films by about 2 eV either way. Silica's is 9.9 eV against a measured 8.9 (Afanas'ev and Stesmans, 2000)."], "quench_ps": 14.1, "partly_crystallised": false, "density_g_cm3": 4.287, "optical_permittivity_zz": 2.877, "gap_ev": {"r2scan": 4.499, "hse06": 5.565, "dielectric_dependent_pbe0": 7.268, "dielectric_dependent_pbe0_with_vibrations": 7.022}, "cations": {"Al": {"anions_around": 4.432, "median_bond_angstrom": 1.797}, "Er": {"anions_around": 6.667, "median_bond_angstrom": 2.262}}, "largest_force_left_ev_angstrom": 0.029, "structure_from_learned_potential": {"lattice_angstrom": [[11.262, 0.0, 0.0], [0.0, 11.262, 0.0], [0.0, 0.0, 11.262]], "sites_fractional": [["Al", 0.7865, 0.0749, 0.7865], ["O", 0.0166, 0.2417, 0.8728], ["O", 0.7109, 0.8917, 0.536], ["O", 0.3723, 0.2361, 0.5904], ["O", 0.5074, 0.0345, 0.4927], ["O", 0.421, 0.6761, 0.4111], ["Al", 0.661, 0.4614, 0.221], ["Al", 0.7239, 0.7191, 0.1124], ["O", 0.9941, 0.7037, 0.9238], ["Al", 0.8874, 0.3311, 0.9077], ["O", 0.4406, 0.9467, 0.9942], ["O", 0.4432, 0.5021, 0.6367], ["Al", 0.3185, 0.261, 0.4473], ["Er", 0.0607, 0.0432, 0.8276], ["Er", 0.898, 0.0562, 0.3476], ["O", 0.8261, 0.7069, 0.4423], ["O", 0.8062, 0.2525, 0.758], ["Er", 0.3355, 0.5077, 0.8124], ["O", 0.6023, 0.2842, 0.4935], ["O", 0.7189, 0.0984, 0.14], ["Al", 0.1257, 0.8932, 0.3646], ["Al", 0.0196, 0.7601, 0.0808], ["O", 0.7984, 0.4756, 0.4506], ["O", 0.3517, 0.1618, 0.3293], ["Al", 0.2935, 0.1829, 0.7165], ["Al", 0.4013, 0.7947, 0.782], ["O", 0.5553, 0.3094, 0.7319], ["O", 0.4122, 0.2035, 0.0423], ["O", 0.6187, 0.7988, 0.3102], ["O", 0.7572, 0.5728, 0.1838], ["O", 0.484, 0.9885, 0.2412], ["O", 0.9654, 0.4697, 0.8984], ["O", 0.9628, 0.0398, 0.1458], ["O", 0.2815, 0.5606, 0.2779], ["Al", 0.6422, 0.9678, 0.2306], ["Al", 0.4639, 0.6401, 0.5596], ["O", 0.2127, 0.1369, 0.921], ["O", 0.4009, 0.391, 0.439], ["O", 0.7247, 0.4922, 0.6815], ["Al", 0.0241, 0.3529, 0.4345], ["Al", 0.8563, 0.0951, 0.0526], ["O", 0.1897, 0.6313, 0.8531], ["Al", 0.7697, 0.5862, 0.5639], ["O", 0.0967, 0.8885, 0.9928], ["O", 0.3705, 0.7395, 0.6382], ["O", 0.998, 0.9262, 0.458], ["Al", 0.7433, 0.332, 0.4372], ["Al", 0.4633, 0.3529, 0.0601], ["O", 0.115, 0.0401, 0.2972], ["O", 0.3715, 0.3646, 0.1895], ["Al", 0.3572, 0.079, 0.9513], ["Al", 0.2819, 0.7051, 0.3401], ["Al", 0.6421, 0.1181, 0.4906], ["Al", 0.3876, 0.9157, 0.1394], ["O", 0.801, 0.1925, 0.497], ["Al", 0.5043, 0.6975, 0.2661], ["O", 0.8479, 0.2558, 0.0464], ["O", 0.6096, 0.3571, 0.1089], ["Al", 0.8946, 0.2168, 0.6267], ["Al", 0.685, 0.7716, 0.4454], ["Al", 0.555, 0.1568, 0.7684], ["O", 0.6494, 0.1012, 0.8782], ["Al", 0.1113, 0.9773, 0.1365], ["O", 0.2726, 0.028, 0.1254], ["O", 0.9141, 0.0701, 0.6807], ["O", 0.6202, 0.6619, 0.5394], ["O", 0.4648, 0.4745, 0.9641], ["O", 0.7342, 0.3308, 0.28], ["O", 0.5203, 0.8895, 0.7548], ["O", 0.1831, 0.426, 0.9814], ["O", 0.257, 0.3234, 0.7815], ["O", 0.0336, 0.4696, 0.3321], ["O", 0.1713, 0.2866, 0.4148], ["O", 0.7503, 0.9148, 0.7617], ["O", 0.5528, 0.6758, 0.1168], ["O", 0.9701, 0.2339, 0.3386], ["Al", 0.5421, 0.617, 0.9739], ["O", 0.9847, 0.3289, 0.5786], ["Er", 0.8962, 0.853, 0.6153], ["Al", 0.3201, 0.1903, 0.1737], ["Er", 0.162, 0.4484, 0.1812], ["O", 0.1635, 0.7504, 0.4278], ["O", 0.7028, 0.0422, 0.3566], ["Er", 0.6297, 0.9084, 0.926], ["Er", 0.9107, 0.6147, 0.2975], ["O", 0.1937, 0.0719, 0.6749], ["O", 0.7472, 0.418, 0.9021], ["O", 0.0582, 0.8553, 0.7296], ["O", 0.8788, 0.7521, 0.148], ["O", 0.279, 0.9404, 0.4244], ["O", 0.1725, 0.2453, 0.1692], ["O", 0.8599, 0.6719, 0.6654], ["O", 0.265, 0.8601, 0.8127], ["Al", 0.6957, 0.3709, 0.7657], ["Al", 0.161, 0.2893, 0.9032], ["O", 0.0992, 0.8358, 0.2123], ["O", 0.5407, 0.5308, 0.2878], ["Er", 0.2218, 0.8846, 0.6104], ["O", 0.4104, 0.1181, 0.8043], ["Al", 0.4063, 0.0183, 0.3806], ["O", 0.0757, 0.6062, 0.1062], ["Al", 0.0824, 0.5588, 0.9488], ["Al", 0.7227, 0.2543, 0.1415], ["Al", 0.6294, 0.9333, 0.6575], ["Al", 0.1142, 0.1915, 0.3005], ["O", 0.6899, 0.6863, 0.9502], ["O", 0.648, 0.0922, 0.6548], ["O", 0.4499, 0.677, 0.8669], ["O", 0.6824, 0.8763, 0.1076], ["Al", 0.402, 0.467, 0.3082], ["Er", 0.8299, 0.5978, 0.8392], ["O", 0.3647, 0.7818, 0.2207], ["Al", 0.1268, 0.7831, 0.8571], ["Al", 0.4854, 0.3558, 0.583], ["O", 0.875, 0.0389, 0.9131]]}, "structure_after_r2scan": {"lattice_angstrom": [[11.311, 0.069, 0.227], [0.069, 10.955, -0.164], [0.227, -0.164, 11.283]], "sites_fractional": [["Al", 0.792, 0.0718, 0.7924], ["O", 0.0157, 0.2381, 0.8703], ["O", 0.7204, 0.8884, 0.5332], ["O", 0.3677, 0.2374, 0.5872], ["O", 0.5032, 0.0319, 0.4869], ["O", 0.4231, 0.6877, 0.4175], ["Al", 0.659, 0.4666, 0.2163], ["Al", 0.722, 0.7174, 0.1078], ["O", 0.9937, 0.7054, 0.9206], ["Al", 0.884, 0.3317, 0.9041], ["O", 0.4396, 0.9388, 0.9892], ["O", 0.446, 0.5023, 0.639], ["Al", 0.3035, 0.2718, 0.4521], ["Er", 0.0646, 0.0406, 0.8256], ["Er", 0.8963, 0.0589, 0.3465], ["O", 0.8271, 0.6898, 0.433], ["O", 0.8047, 0.2479, 0.7608], ["Er", 0.3415, 0.5046, 0.814], ["O", 0.6062, 0.2806, 0.4914], ["O", 0.7187, 0.0951, 0.1368], ["Al", 0.1209, 0.9, 0.3694], ["Al", 0.0154, 0.7689, 0.0753], ["O", 0.8307, 0.4493, 0.4624], ["O", 0.3429, 0.1677, 0.3317], ["Al", 0.2965, 0.18, 0.7153], ["Al", 0.402, 0.7974, 0.7905], ["O", 0.5548, 0.3085, 0.7315], ["O", 0.4083, 0.1984, 0.0412], ["O", 0.6247, 0.7964, 0.308], ["O", 0.7635, 0.5731, 0.1815], ["O", 0.4835, 0.9942, 0.2375], ["O", 0.9641, 0.4704, 0.8935], ["O", 0.964, 0.0474, 0.1484], ["O", 0.2817, 0.5677, 0.2864], ["Al", 0.641, 0.9689, 0.2286], ["Al", 0.4685, 0.6403, 0.56], ["O", 0.2079, 0.1329, 0.925], ["O", 0.3994, 0.3944, 0.4412], ["O", 0.7276, 0.4942, 0.6809], ["Al", 0.9947, 0.3781, 0.4416], ["Al", 0.86, 0.0934, 0.053], ["O", 0.1934, 0.6277, 0.855], ["Al", 0.7811, 0.5803, 0.5592], ["O", 0.0969, 0.8907, 0.9959], ["O", 0.373, 0.7413, 0.6449], ["O", 0.9846, 0.9289, 0.4533], ["Al", 0.7496, 0.3181, 0.4315], ["Al", 0.4631, 0.3491, 0.0576], ["O", 0.1094, 0.0506, 0.3037], ["O", 0.3702, 0.3677, 0.1891], ["Al", 0.3514, 0.0722, 0.9494], ["Al", 0.286, 0.7171, 0.3505], ["Al", 0.6397, 0.1076, 0.492], ["Al", 0.3905, 0.9156, 0.1383], ["O", 0.8026, 0.1803, 0.5016], ["Al", 0.5066, 0.6983, 0.2676], ["O", 0.8435, 0.2571, 0.0417], ["O", 0.6067, 0.3574, 0.1074], ["Al", 0.8978, 0.2109, 0.6266], ["Al", 0.6905, 0.7659, 0.4404], ["Al", 0.5551, 0.1532, 0.7707], ["O", 0.649, 0.0995, 0.8782], ["Al", 0.1118, 0.9823, 0.1422], ["O", 0.2715, 0.0266, 0.1275], ["O", 0.9199, 0.0632, 0.6835], ["O", 0.625, 0.6556, 0.5351], ["O", 0.4658, 0.4669, 0.9577], ["O", 0.728, 0.3339, 0.2779], ["O", 0.5287, 0.8804, 0.7582], ["O", 0.1761, 0.4258, 0.9877], ["O", 0.2575, 0.3226, 0.7864], ["O", 0.0313, 0.4816, 0.3256], ["O", 0.1601, 0.3064, 0.4186], ["O", 0.7575, 0.9081, 0.7615], ["O", 0.5579, 0.66, 0.1171], ["O", 0.9567, 0.2465, 0.3441], ["Al", 0.5454, 0.6114, 0.9694], ["O", 0.9879, 0.3257, 0.5864], ["Er", 0.9051, 0.8537, 0.6145], ["Al", 0.3153, 0.1936, 0.1769], ["Er", 0.1657, 0.4579, 0.1848], ["O", 0.1612, 0.7577, 0.4401], ["O", 0.7042, 0.0412, 0.3524], ["Er", 0.6305, 0.9049, 0.9246], ["Er", 0.9197, 0.6274, 0.2757], ["O", 0.1972, 0.0679, 0.6743], ["O", 0.7453, 0.4257, 0.8989], ["O", 0.0655, 0.8498, 0.725], ["O", 0.8722, 0.765, 0.1405], ["O", 0.2772, 0.94, 0.4199], ["O", 0.1689, 0.2529, 0.1749], ["O", 0.87, 0.6689, 0.6571], ["O", 0.2644, 0.8679, 0.8178], ["Al", 0.6935, 0.3724, 0.7647], ["Al", 0.157, 0.2879, 0.9056], ["O", 0.0929, 0.8381, 0.2172], ["O", 0.5402, 0.5323, 0.2955], ["Er", 0.23, 0.8782, 0.6094], ["O", 0.4093, 0.1138, 0.8029], ["Al", 0.4028, 0.0244, 0.3791], ["O", 0.0674, 0.6112, 0.1068], ["Al", 0.0796, 0.5571, 0.9491], ["Al", 0.7184, 0.2535, 0.1395], ["Al", 0.6403, 0.9225, 0.6618], ["Al", 0.1042, 0.2079, 0.3082], ["O", 0.6908, 0.6872, 0.9435], ["O", 0.6429, 0.0843, 0.6531], ["O", 0.4485, 0.6755, 0.8724], ["O", 0.6699, 0.8729, 0.1026], ["Al", 0.4003, 0.4691, 0.3112], ["Er", 0.8347, 0.5992, 0.8304], ["O", 0.3704, 0.7825, 0.2225], ["Al", 0.1293, 0.7815, 0.8551], ["Al", 0.4852, 0.352, 0.5789], ["O", 0.8784, 0.0306, 0.9138]]}, "run_times": ["r²SCAN and HSE06 on the channel's crystal in our DFT code (8 atoms): 26 s on 16 vCPUs (Intel Xeon).", "melt and quench of the insulator on the channel with PET-MAD, 10 runs (229 atoms): 986 to 1,434 s each on 16 vCPUs (AMD EPYC).", "r²SCAN relaxation of the stack in our DFT code, 10 runs (229 atoms): 98 to 187 s each on 16 vCPUs (AMD EPYC, Intel Xeon).", "melt, quench and vibrations of the glass with PET-MAD, on its energy's gradient, 6 runs (115 atoms): 2,101 to 4,535 s each on 4 vCPUs (AMD EPYC, Intel Xeon).", "r²SCAN relaxation of the glass in our DFT code, 6 runs (115 atoms): 203 to 601 s each on 16 vCPUs (AMD EPYC, Intel Xeon).", "levels of the glass in our DFT code, once with HSE06 and twice with dielectric-dependent PBE0, 6 runs (115 atoms): 159 to 315 s each on 16 vCPUs (AMD EPYC, Intel Xeon)."]}